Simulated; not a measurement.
{"step": "SiCl3N(CH3)2* → N(CH3)2* + SiCl3*", "face": "PtSi(011)", "about": "Part of a network of reactions for the thermal atomic layer deposition of PtSi on itself. The slab was cut from the crystal at rev-vdW-DF2's lattice (a = 5.657, b = 3.626, c = 5.967 Å), and is 8.2 Å thick, with its lowest 50% of atoms held and Si outermost. In rev-vdW-DF2 it had the lowest surface energy of 37 endings of 9 low-index faces that aren't polar, each in its smallest cell, at chemical potentials midway between those of the film's equilibria with its two neighbouring solids. In rev-vdW-DF2's tests of this slab with Cl, CO and an adatom, a finer k-mesh than the energies' moved an energy of adsorption by up to 0.02 eV (1.4%), and more held layers by 0.11 eV (9.7%), where the percentages are of those energies' mean size.", "method": "Plane-wave PAW DFT in our DFT code. rev-vdW-DF2 made the structures and vibrations, from starts that learned potentials proposed, and r²SCAN+rVV10, optB88-vdW and RPBE are single points on those structures. optB88-vdW is close kin to rev-vdW-DF2, so their agreement shows little, and RPBE has no dispersion, so it binds large fragments too weakly. A star marks what is adsorbed. Each fragment is alone in its cell on a clean face, where a film that grows is crowded and rough. Energies are electronic, with no zero-point energy unless they say so. The slab is Pt48Si48, with its lowest 48 atoms held, in a cell of 1.58 nm² by 27.5 Å, with a dipole correction. Its k-mesh is 2×2 shifted for structures and 2×2 shifted for energies, which are extrapolated from a Gaussian smearing of 0.2 eV. Each energy had a search for lower electronic states. rev-vdW-DF2's also tested for a magnet, and the other methods have spin only where it found one. Wavenumbers are with the slab held still, so by the reduced mass the stretch of a bond to one of its atoms is too low, by up to about half where that atom is much the lighter. Reactants and products are each at their lowest found, and apart, from runs that aren't among those timed here. For a metal complex that any cycle doses, a whole silane, H2, O2, O3 and N2O, that is only among the forms in which it lands from the gas. Free molecules and solids were relaxed in rev-vdW-DF2 too, in cells and meshes of their own, and each method has one cutoff for them and the slab. Atoms count as bonded within 1.22 times the sum of their covalent radii plus 0.1 Å, and hollows of different stacking aren't told apart.", "search": "The learned potential PET-MAD began 18 scans and 40 guesses with the bonds half made, and refined the lowest, which it also tried at 24 other places. Another learned potential climbed from 32 copies of the lowest tops. DFT tried 1 of the lowest paths, and a lower one may exist. Moves between sites and conformers are taken to be faster than the step. One calculator jumped between all these structures, which is the likely cause of any warning on its trajectory's energy.", "known_errors": ["Against 15 barriers of small molecules on Ru, Rh, Ir and NiAl, derived from measurements (three are those of functionals that match molecular beams, one of them RPBE), the mean absolute error was 0.41 eV (46% of the mean size) in rev-vdW-DF2, 0.50 (55%) in r²SCAN+rVV10, 0.35 (39%) in optB88-vdW and 0.16 (18%) in RPBE. On average rev-vdW-DF2 put the 7 from the gas 0.56 eV (77%) too low, the 5 splittings on the surface 0.29 eV (31%) too low and the 3 recombinations 0.28 eV (22%) too high. In rev-vdW-DF2, 29 differences between them of over 0.2 eV (0.87 on average) were 58% off, and 86% had the right sign. So rev-vdW-DF2 missed our pass mark (0.2 eV and 25%, with differences under 50% off and 85% right in sign). RPBE met it. Trends between faces are barely tested. No measured case had a halogen, a precursor or a large ligand, or was on Mo or a silicide.", "A random 162 steps were searched again on PET-MAD alone, about three times as hard and from another seed. In rev-vdW-DF2 its top was over 0.1 eV lower (about 14% of a typical barrier) in 24, and that much higher in 11. Only 10 of the lower ones were converged saddles that lead to the products, and those were at most 0.5 eV lower.", "As a test of the program alone, VASP made r²SCAN+rVV10 single points on the same structures for 1099 steps of smaller fragments without spin. Its barriers differed from our DFT code's by a mean 0.004 eV (0.6% of their mean size), and by at most 0.03."], "outcome": "The top is a saddle that was converged on DFT's forces, with a negative curvature along its mode. DFT relaxations from its two sides gave the structures before and after it. Those could stop at 0.05 eV/Å, so either may be a shelf and no true minimum.", "top_above_the_reactants_eV": {"rev-vdW-DF2": 0.59, "r²SCAN+rVV10": 0.68, "optB88-vdW": 0.62, "RPBE": 0.8, "range": "0.21 eV, 31% of their mean size (0.09 eV without RPBE)"}, "top_above_the_free_molecule_eV": {"rev-vdW-DF2": -0.31, "r²SCAN+rVV10": -0.45, "optB88-vdW": -0.37, "RPBE": 1.22, "range": "1.67 eV, 284% of their mean size (0.14 eV without RPBE)", "signs": "differ, but only by RPBE's"}, "reaction_energy_eV": {"rev-vdW-DF2": -1.03, "r²SCAN+rVV10": -1.13, "optB88-vdW": -1.03, "RPBE": -1.39, "range": "0.36 eV, 31% of their mean size (0.10 eV without RPBE)", "signs": "agree"}, "rates": {"about": "By transition-state theory, at kT/h over the highest in free energy of the top and the two sides, with no tunnelling, diffusion or count of equivalent paths. Where two fragments meet, a constant is per site, and is to be multiplied by both coverages. The adsorbate's atoms vibrate harmonically on a rigid slab, with imaginary modes and those under 50 cm⁻¹ raised to that, which understates the entropy of what is loosely bound.", "°C": [200, 300, 400], "forward": {"rev-vdW-DF2_zero_point_change_to_the_top_eV": -0.02, "rev-vdW-DF2_prefactor_over_the_top_at_300_°C_per_s": "1.7e+12", "log10_rate_constant_per_s": {"rev-vdW-DF2": [6.1, 7.2, 8.0], "r²SCAN+rVV10": [5.2, 6.5, 7.4], "optB88-vdW": [5.8, 6.9, 7.7], "RPBE": [3.9, 5.4, 6.4], "range": [2.2, 1.8, 1.6], "range_without_RPBE": [0.9, 0.7, 0.6]}}, "backward": {"rev-vdW-DF2_zero_point_change_to_the_top_eV": 0.04, "rev-vdW-DF2_prefactor_over_the_top_at_300_°C_per_s": "4.1e+10", "log10_rate_constant_per_s": {"rev-vdW-DF2": [-7.0, -3.9, -1.8], "r²SCAN+rVV10": [-9.0, -5.6, -3.2], "optB88-vdW": [-7.3, -4.2, -2.1], "RPBE": [-13.1, -9.0, -6.1], "range": [6.1, 5.1, 4.3], "range_without_RPBE": [2.0, 1.7, 1.4]}}, "from_the_gas": {"about": "Of an ideal gas that is trapped at every collision, and then either leaves or takes this step, on 15 sites a nm².", "collisions_per_site_and_s_at_10_Pa": [6000.0, 5500.0, 5100.0], "log10_chance_per_collision": {"rev-vdW-DF2": [-3.8, -4.2, -4.5], "r²SCAN+rVV10": [-2.4, -3.0, -3.5], "optB88-vdW": [-3.2, -3.7, -4.1], "RPBE": [-20.2, -17.8, -16.0], "range": [17.8, 14.8, 12.5], "range_without_RPBE": [1.4, 1.2, 1.0]}}}, "in_rev-vdW-DF2": {"apart": {"SiCl3N(CH3)2*": "N to 1 Si", "N(CH3)2*": "N to 1 Si", "SiCl3*": "Si to 1 Si"}, "along_the_path": {"before": {"eV_against_the_top_on_the_structures_mesh": -0.58, "parting_N5–Si10_Å": 1.82, "bonded": "N to 1 Si"}, "top": {"eV_against_the_top_on_the_structures_mesh": 0.0, "parting_N5–Si10_Å": 1.98, "bonded": "N to 1 Si"}, "after": {"eV_against_the_top_on_the_structures_mesh": -1.12, "parting_N5–Si10_Å": 3.59, "bonded": "N to 1 Si; Si to 1 Pt"}}, "at_the_top": {"bonds_to_the_slab_Å": {"N5–Si(s)": [1.92]}, "own_bonds_Å": {"C1–N5": 1.5, "N5–C6": 1.5, "N5–Si10": 1.98, "Si10–Cl11": 2.06, "Si10–Cl12": 2.11, "Si10–Cl13": 2.1}, "bader_charge_e": -0.34, "bader_charges_e": {"C1": 0.25, "N5": -1.49, "C6": 0.25, "Si10": 2.53, "Cl11": -0.73, "Cl12": -0.7, "Cl13": -0.72}, "work_function_eV": {"clean": 5.07, "with_it": 4.78}, "largest_move_of_a_slab_atom_Å": 0.14, "wavenumbers_cm-1": "80i 32 37 67 88 98 139 163 183 219 238 245 272 288 297 310 411 451 491 533 551 834 963 1071 1079 1145 1187 1379 1407 1410 1425 1433 1449 2939 2942 3019 3024 3052 3059", "structure_Å": "C1 0.00 0.00 2.48; H2 -1.01 0.29 2.14; H3 0.09 0.12 3.56; H4 0.19 -1.04 2.20; N5 0.98 0.91 1.80; C6 0.61 2.31 2.18; H7 0.51 2.38 3.27; H8 -0.34 2.57 1.68; H9 1.38 3.02 1.84; Si10 2.84 0.46 2.29; Cl11 2.81 -1.60 2.40; Cl12 4.89 0.96 2.20; Cl13 2.58 1.10 4.28; Si(s) 0.98 0.70 -0.11"}}, "notes": ["SiCl3N(CH3)2* is taken as it lands from the gas, with no full bond from its Si to the slab. A form with one may be much lower, and may be the one in which it lands on another face.", "In RPBE the reactant lies above the free molecule at this structure, so that method's rates here mean little."], "run_times": ["a search for a fragment's poses with the learned potential PET-MAD (109 atoms): 815 s on 16 vCPUs (AMD EPYC).", "a search for a step's saddles with the learned potential PET-MAD (109 atoms): 2,370 s on 16 vCPUs (AMD EPYC).", "rev-vdW-DF2 search for a saddle and its ends in our DFT code, with the learned potential PET-MAD choosing the steps (109 atoms): 2,316 s on 16 vCPUs (Intel Xeon).", "rev-vdW-DF2 relaxation of a slab in our DFT code (96 atoms): 43 s on 16 vCPUs (AMD EPYC).", "rev-vdW-DF2 single point on a slab in our DFT code, with a search for lower electronic states, 3 runs (96 to 109 atoms): 36 to 1,005 s each on 16 vCPUs (AMD EPYC, Intel Xeon).", "r²SCAN+rVV10 single point on a slab in our DFT code, with a search for lower electronic states, 2 runs (96 to 109 atoms): 139 to 197 s each on 16 vCPUs (AMD EPYC).", "optB88-vdW single point on a slab in our DFT code, with a search for lower electronic states, 2 runs (96 to 109 atoms): 39 to 210 s each on 16 vCPUs (AMD EPYC, Intel Xeon).", "RPBE single point on a slab in our DFT code, with a search for lower electronic states, 2 runs (96 to 109 atoms): 25 to 57 s each on 16 vCPUs (AMD EPYC, Intel Xeon).", "searches for saddles and their ends with a learned potential, and not DFT (109 atoms): 31 s on one shared H100.", "rev-vdW-DF2 force constants of an adsorbate by finite differences in our DFT code, 3 runs (109 atoms): 883 to 1,499 s each on 16 vCPUs (Intel Xeon)."]}